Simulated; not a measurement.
{"formula": "LaAgC", "space_group": "C2/m", "property": "Bader charges", "method": {"name": "r²SCAN, with Bader's analysis of the density", "program": "our DFT code", "known_error": "In our tests on over 100 crystals, our DFT code's and VASP's mean charges of an element differed by 0.01 e in the median, and by about 0.3 e at most, in perchlorates, where our DFT code's match a calculation with all the electrons."}, "notes": ["A Bader charge is not an oxidation state: in a salt it's usually smaller, and in an alloy it also counts how the atoms share the space.", "Our own script averages the atoms' charges, and gives any maximum of the density on a bond between two like atoms of a non-metal or metalloid to those atoms.", "Electrons between the atoms, as in an electride, count as an atom's unless the density has a maximum there."], "structure": {"cell": {"a": 8.359, "b": 4.143, "c": 7.449, "beta": 104.1}, "sites": [["La", "4i", 0.1066, 0, 0.3112], ["Ag", "4i", 0.3526, 0, 0.0367], ["C", "4i", 0.4197, 0, 0.4588]], "relaxed_in": "r²SCAN", "starting_structure": "a calculated one from the Alexandria database"}, "values": {"mean_charges_e": {"La": 1.6, "Ag": -0.52, "C": -1.08}, "mean_basin_volumes_Å3": {"La": 22.8, "Ag": 24.1, "C": 15.6}}, "ground_state": {"method": "r²SCAN", "program": "our DFT code", "energy_above_hull_meV_per_atom": 47, "magnetic_order": "none"}, "run_times": {"this_property": ["Our DFT code, r²SCAN single point with Bader charges (6 atoms, 720 k-points): 44 s on 4 vCPUs (Intel Xeon)."]}}